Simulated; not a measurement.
{"formula": "PbPuO5", "space_group": "C2/c", "property": "band gap", "method": {"name": "HSE06, without phonons or spin–orbit coupling, but for the values that name the coupling", "program": "dft", "known_error": "In our three tests on gaps that end in an empty f level, HSE06 without spin–orbit coupling lay 0 to 1.1 eV above the measured optical gap."}, "notes": ["That is with the moments along c, and is only an estimate, since a magnet's band edges may be other states in the two methods.", "Coordinates of k are in the reciprocal axes of the conventional cell.", "The remaining notes are on the crystal's structure and ground state.", "r²SCAN can choose the wrong magnetic order, or give one to a crystal that really has none."], "caution": "Some of these results are doubtful; see the notes after them.", "values": {"band_gap_eV": 1.89, "gap_type": "direct", "valence_top_at": "Γ", "conduction_bottom_at": "Γ", "least_direct_gap_eV": 1.89, "band_gap_with_spin_orbit_eV": 1.77}, "structure": {"cell": {"a": 9.608, "b": 6.675, "c": 8.444, "beta": 115.9}, "sites": [["Pb", "4e", 0, 0.442, 0.25], ["Pu", "4a", 0, 0, 0], ["O", "4e", 0, 0.0873, 0.25], ["O", "8f", 0.0195, 0.2782, 0.9736], ["O", "8f", 0.2106, 0.0334, 0.61]], "relaxed_in": "r²SCAN", "starting_structure": "a calculated one from the Alexandria database"}, "ground_state": {"method": "r²SCAN", "program": "dft", "energy_above_hull_meV_per_atom": 228, "band_gap_eV": 0.5, "band_gap_with_spin_orbit_eV": 0.38, "magnetic_order": "ferrimagnetic"}, "notes_on_the_results": {"notes": ["HSE06 loses the moments that r²SCAN has, so its result is for a state without any.", "The conduction bands are as low at the zone-boundary point k = (1, 0, 0), to within 0.01 eV.", "The gap with spin–orbit coupling is HSE06's, less the 0.12 eV that the coupling takes from the gap in r²SCAN on this structure.", "The coupling changes the ground state's gap by at most a third, and on average narrows its direct gaps by under a third of the least one, so the bands are taken not to be inverted by it."]}, "run_times": {"this_property": ["HSE06 single point with band energies (14 atoms, 45 k-points, bands at 10 k-points, spin-polarised): 9.5 min on 16 vCPUs (Intel Xeon)."]}}